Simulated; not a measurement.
{"series": "Dopants on 2.78% of the N sites of AlN (1.3×10²¹ cm⁻³)", "what_changes": "the dopant", "about": "These values are gathered from the members' own records, and the series may have further members that aren't given here. A pair of members is compared in the methods that have both. The methods disagree on it if two put it in opposite orders, each by more than any stated margin, and it's otherwise too close to tell if one is within that margin. Signs are counted likewise. A percentage is null where the mean size is within the margin. Agreement between methods doesn't show that they're right.", "quantities": [{"quantity": "free electrons for each dopant, with holes negative", "methods_and_checks": ["Plane-wave PAW calculations in VASP 6.6.1 (our patched build) of ordered supercells with the undoped lattice, on r²SCAN's structures (with rVV10 in a layered host), with no spin–orbit coupling. Our own script unfolds their bands onto the host's."], "members": [{"member": "O", "HSE06": 1.0, "r²SCAN": 1.0, "TASK": 1.0, "LAK": 1.0}, {"member": "P", "note": "In HSE06, r²SCAN, TASK and LAK a band edge isn't well defined.", "HSE06": 0.0, "r²SCAN": 0.0, "TASK": 0.0, "LAK": 0.0}, {"member": "S", "note": "It lowers its site's symmetry to the point group m. In HSE06, r²SCAN, TASK and LAK it has a moment. In r²SCAN a band edge isn't well defined. In HSE06, TASK and LAK other states lie between the host's edges, so the cell's own gap is narrower.", "HSE06": 0.0, "r²SCAN": 0.0, "TASK": 0.0, "LAK": 0.0}, {"member": "As", "note": "In HSE06, r²SCAN, TASK and LAK a band edge isn't well defined.", "HSE06": 0.0, "r²SCAN": 0.0, "TASK": 0.0, "LAK": 0.0}, {"member": "Se", "note": "It lowers its site's symmetry to the point group m. In HSE06, r²SCAN, TASK and LAK it has a moment. In r²SCAN a band edge isn't well defined. In HSE06, TASK and LAK other states lie between the host's edges, so the cell's own gap is narrower.", "HSE06": 0.0, "r²SCAN": 0.0, "TASK": 0.0, "LAK": 0.0}, {"member": "Sb", "note": "In HSE06, r²SCAN, TASK and LAK other states lie between the host's edges, so the cell's own gap is narrower.", "HSE06": 0.0, "r²SCAN": 0.0, "TASK": 0.0, "LAK": 0.0}, {"member": "Te", "note": "It lowers its site's symmetry to the point group m. In HSE06, r²SCAN, TASK and LAK it has a moment. In HSE06, r²SCAN, TASK and LAK a band edge isn't well defined.", "HSE06": 0.0, "r²SCAN": 0.0, "TASK": 0.0, "LAK": 0.0}, {"member": "Bi", "note": "In HSE06, r²SCAN, TASK and LAK other states lie between the host's edges, so the cell's own gap is narrower.", "HSE06": 0.0, "r²SCAN": 0.0, "TASK": 0.0, "LAK": 0.0}], "agreement": {"margin": 0.15, "all methods": {"on_each_member's_sign": {"agree": 1, "disagree": 0, "too_close_to_tell": 7}, "on_each_pair's_order": {"agree": 7, "disagree": 0, "too_close_to_tell": 21}}, "r²SCAN against HSE06": {"on_each_member's_sign": {"agree": 1, "disagree": 0, "too_close_to_tell": 7}, "on_each_pair's_order": {"agree": 7, "disagree": 0, "too_close_to_tell": 21}, "mean_difference": 0.0, "mean_absolute_difference_as_percent_of_the_mean_size": null, "mean_absolute_difference_in_changes_between_members_as_percent_of_their_mean_size": 0.0}, "TASK against HSE06": {"on_each_member's_sign": {"agree": 1, "disagree": 0, "too_close_to_tell": 7}, "on_each_pair's_order": {"agree": 7, "disagree": 0, "too_close_to_tell": 21}, "mean_difference": 0.0, "mean_absolute_difference_as_percent_of_the_mean_size": null, "mean_absolute_difference_in_changes_between_members_as_percent_of_their_mean_size": 0.0}, "LAK against HSE06": {"on_each_member's_sign": {"agree": 1, "disagree": 0, "too_close_to_tell": 7}, "on_each_pair's_order": {"agree": 7, "disagree": 0, "too_close_to_tell": 21}, "mean_difference": 0.0, "mean_absolute_difference_as_percent_of_the_mean_size": null, "mean_absolute_difference_in_changes_between_members_as_percent_of_their_mean_size": 0.0}}}, {"quantity": "the change in the gap between the host's band edges, at the undoped lattice, in eV", "methods_and_checks": ["Plane-wave PAW calculations in VASP 6.6.1 (our patched build) of ordered supercells with the undoped lattice, on r²SCAN's structures (with rVV10 in a layered host), with no spin–orbit coupling. Our own script unfolds their bands onto the host's. None of these functionals has the carriers' dynamical screening, which narrows a real doped crystal's gap, and only the hybrid has part of their exchange. The gap's narrowing by carriers missed our check: for Si in β-Ga₂O₃ and Zn in GaAs, HSE06 gave only about 12% of that inferred from measurements, and the meta-GGAs about 5%. For 11 isovalent dopants in tetrahedral hosts and In₂O₃, HSE06's change of gap, with the lattice free, always had the measured sign, and a median error of 0.02 eV, or 18% (15 to 34% in the meta-GGAs). It missed our check on the differences between one host's dopants. The array's shape matters. For 147 dopants in two shapes of cell, scaled to one concentration, r²SCAN's change of gap differed by a median of 0.012 eV (28% of it), and for one in ten by over 0.04 eV, or more than its own size. The edges are the host's own, at Γ and at Γ, and each is the mean of any states that the dopant splits, at one k-point of the cell. Its own states, a split-off one or another valley may lie further into the gap."], "members": [{"member": "O", "HSE06": -0.341, "r²SCAN": -0.218, "TASK": -0.263, "LAK": -0.263}, {"member": "P", "note": "In HSE06, r²SCAN, TASK and LAK a band edge isn't well defined."}, {"member": "S", "note": "It lowers its site's symmetry to the point group m. In HSE06, r²SCAN, TASK and LAK it has a moment. In r²SCAN a band edge isn't well defined. In HSE06, TASK and LAK other states lie between the host's edges, so the cell's own gap is narrower.", "HSE06": 0.061, "TASK": 0.049, "LAK": 0.062}, {"member": "As", "note": "In HSE06, r²SCAN, TASK and LAK a band edge isn't well defined."}, {"member": "Se", "note": "It lowers its site's symmetry to the point group m. In HSE06, r²SCAN, TASK and LAK it has a moment. In r²SCAN a band edge isn't well defined. In HSE06, TASK and LAK other states lie between the host's edges, so the cell's own gap is narrower.", "HSE06": -0.055, "TASK": -0.057, "LAK": -0.043}, {"member": "Sb", "note": "In HSE06, r²SCAN, TASK and LAK other states lie between the host's edges, so the cell's own gap is narrower.", "HSE06": 0.074, "r²SCAN": 0.081, "TASK": 0.052, "LAK": 0.033}, {"member": "Te", "note": "It lowers its site's symmetry to the point group m. In HSE06, r²SCAN, TASK and LAK it has a moment. In HSE06, r²SCAN, TASK and LAK a band edge isn't well defined."}, {"member": "Bi", "note": "In HSE06, r²SCAN, TASK and LAK other states lie between the host's edges, so the cell's own gap is narrower.", "HSE06": 0.044, "r²SCAN": 0.051, "TASK": 0.018, "LAK": -0.002}], "agreement": {"margin": 0.01, "all methods": {"on_each_member's_sign": {"agree": 4, "disagree": 0, "too_close_to_tell": 1}, "on_each_pair's_order": {"agree": 9, "disagree": 1}}, "TASK against HSE06": {"on_each_member's_sign": {"agree": 5, "disagree": 0}, "on_each_pair's_order": {"agree": 9, "disagree": 0, "too_close_to_tell": 1}, "mean_difference": 0.0032, "mean_absolute_difference_as_percent_of_the_mean_size": 24.3, "mean_absolute_difference_in_changes_between_members_as_percent_of_their_mean_size": 24.1}, "LAK against HSE06": {"on_each_member's_sign": {"agree": 4, "disagree": 0, "too_close_to_tell": 1}, "on_each_pair's_order": {"agree": 9, "disagree": 1}, "mean_difference": 0.0008, "mean_absolute_difference_as_percent_of_the_mean_size": 31.0, "mean_absolute_difference_in_changes_between_members_as_percent_of_their_mean_size": 31.8}, "r²SCAN against HSE06": {"on_each_member's_sign": {"agree": 3, "disagree": 0}, "on_each_pair's_order": {"agree": 3, "disagree": 0}, "mean_difference": 0.0457, "mean_absolute_difference_as_percent_of_the_mean_size": 29.8, "mean_absolute_difference_in_changes_between_members_as_percent_of_their_mean_size": 28.0}}}, {"quantity": "the change in the gap once the lattice is free, in eV", "methods_and_checks": ["Plane-wave PAW calculations in VASP 6.6.1 (our patched build) of ordered supercells with the undoped lattice, on r²SCAN's structures (with rVV10 in a layered host), with no spin–orbit coupling. Our own script unfolds their bands onto the host's. None of these functionals has the carriers' dynamical screening, which narrows a real doped crystal's gap, and only the hybrid has part of their exchange. The gap's narrowing by carriers missed our check: for Si in β-Ga₂O₃ and Zn in GaAs, HSE06 gave only about 12% of that inferred from measurements, and the meta-GGAs about 5%. For 11 isovalent dopants in tetrahedral hosts and In₂O₃, HSE06's change of gap, with the lattice free, always had the measured sign, and a median error of 0.02 eV, or 18% (15 to 34% in the meta-GGAs). It missed our check on the differences between one host's dopants. The array's shape matters. For 147 dopants in two shapes of cell, scaled to one concentration, r²SCAN's change of gap differed by a median of 0.012 eV (28% of it), and for one in ten by over 0.04 eV, or more than its own size. The edges are the host's own, at Γ and at Γ, and each is the mean of any states that the dopant splits, at one k-point of the cell. Its own states, a split-off one or another valley may lie further into the gap. To that is added the undoped host's change of gap, in r²SCAN, under the strain that would free the doped cell."], "members": [{"member": "O", "HSE06": -0.383, "r²SCAN": -0.261, "TASK": -0.305, "LAK": -0.306}, {"member": "P", "note": "In HSE06, r²SCAN, TASK and LAK a band edge isn't well defined."}, {"member": "S", "note": "It lowers its site's symmetry to the point group m. In HSE06, r²SCAN, TASK and LAK it has a moment. In r²SCAN a band edge isn't well defined. In HSE06, TASK and LAK other states lie between the host's edges, so the cell's own gap is narrower.", "HSE06": -0.099, "TASK": -0.111, "LAK": -0.097}, {"member": "As", "note": "In HSE06, r²SCAN, TASK and LAK a band edge isn't well defined."}, {"member": "Se", "note": "It lowers its site's symmetry to the point group m. In HSE06, r²SCAN, TASK and LAK it has a moment. In r²SCAN a band edge isn't well defined. In HSE06, TASK and LAK other states lie between the host's edges, so the cell's own gap is narrower.", "HSE06": -0.261, "TASK": -0.263, "LAK": -0.249}, {"member": "Sb", "note": "In HSE06, r²SCAN, TASK and LAK other states lie between the host's edges, so the cell's own gap is narrower.", "HSE06": -0.239, "r²SCAN": -0.232, "TASK": -0.261, "LAK": -0.28}, {"member": "Te", "note": "It lowers its site's symmetry to the point group m. In HSE06, r²SCAN, TASK and LAK it has a moment. In HSE06, r²SCAN, TASK and LAK a band edge isn't well defined."}, {"member": "Bi", "note": "In HSE06, r²SCAN, TASK and LAK other states lie between the host's edges, so the cell's own gap is narrower.", "HSE06": -0.289, "r²SCAN": -0.282, "TASK": -0.315, "LAK": -0.335}], "agreement": {"margin": 0.01, "all methods": {"on_each_member's_sign": {"agree": 5, "disagree": 0}, "on_each_pair's_order": {"agree": 8, "disagree": 2}}, "TASK against HSE06": {"on_each_member's_sign": {"agree": 5, "disagree": 0}, "on_each_pair's_order": {"agree": 8, "disagree": 0, "too_close_to_tell": 2}, "mean_difference": 0.0032, "mean_absolute_difference_as_percent_of_the_mean_size": 11.0, "mean_absolute_difference_in_changes_between_members_as_percent_of_their_mean_size": 36.9}, "LAK against HSE06": {"on_each_member's_sign": {"agree": 5, "disagree": 0}, "on_each_pair's_order": {"agree": 8, "disagree": 2}, "mean_difference": 0.0008, "mean_absolute_difference_as_percent_of_the_mean_size": 14.0, "mean_absolute_difference_in_changes_between_members_as_percent_of_their_mean_size": 48.4}, "r²SCAN against HSE06": {"on_each_member's_sign": {"agree": 3, "disagree": 0}, "on_each_pair's_order": {"agree": 2, "disagree": 1}, "mean_difference": 0.0453, "mean_absolute_difference_as_percent_of_the_mean_size": 14.9, "mean_absolute_difference_in_changes_between_members_as_percent_of_their_mean_size": 79.9}}}, {"quantity": "the lattice's mean linear strain over the dopants' density, in Å³", "methods_and_checks": [{"for": ["O"], "about": "r²SCAN in VASP 6.6.1 (our patched build): the stress of an ordered supercell, relaxed at the undoped lattice, over the host's stiffness. Against measured lattices, for 17 dopants in Si, Ge, diamond, GaAs, GaSb and two oxides, the median error in the strain over the dopants' density was 0.25 Å³, or 9%, with every sign right, which passed our check. In those oxides, Nb's in SrTiO₃ was 1% too large, and Sn's in In₂O₃ 37% too small. It has no layered host. "}, {"for": ["P", "S", "As", "Se", "Sb", "Te", "Bi"], "about": "r²SCAN in VASP 6.6.1 (our patched build): the stress of an ordered supercell, relaxed at the undoped lattice, over the host's stiffness. Against measured lattices, for 17 dopants in Si, Ge, diamond, GaAs, GaSb and two oxides, the median error in the strain over the dopants' density was 0.25 Å³, or 9%, with every sign right, which passed our check. In those oxides, Nb's in SrTiO₃ was 1% too large, and Sn's in In₂O₃ 37% too small. It has no layered host."}], "members": [{"member": "O", "r²SCAN": 1.37}, {"member": "P", "note": "In HSE06, r²SCAN, TASK and LAK a band edge isn't well defined.", "r²SCAN": 5.22}, {"member": "S", "note": "It lowers its site's symmetry to the point group m. In HSE06, r²SCAN, TASK and LAK it has a moment. In r²SCAN a band edge isn't well defined. In HSE06, TASK and LAK other states lie between the host's edges, so the cell's own gap is narrower.", "r²SCAN": 4.88}, {"member": "As", "note": "In HSE06, r²SCAN, TASK and LAK a band edge isn't well defined.", "r²SCAN": 6.09}, {"member": "Se", "note": "It lowers its site's symmetry to the point group m. In HSE06, r²SCAN, TASK and LAK it has a moment. In r²SCAN a band edge isn't well defined. In HSE06, TASK and LAK other states lie between the host's edges, so the cell's own gap is narrower.", "r²SCAN": 6.08}, {"member": "Sb", "note": "In HSE06, r²SCAN, TASK and LAK other states lie between the host's edges, so the cell's own gap is narrower.", "r²SCAN": 8.36}, {"member": "Te", "note": "It lowers its site's symmetry to the point group m. In HSE06, r²SCAN, TASK and LAK it has a moment. In HSE06, r²SCAN, TASK and LAK a band edge isn't well defined.", "r²SCAN": 8.33}, {"member": "Bi", "note": "In HSE06, r²SCAN, TASK and LAK other states lie between the host's edges, so the cell's own gap is narrower.", "r²SCAN": 8.86}]}, {"quantity": "the gap between the cell's own filled and empty bands, at the undoped lattice, in eV", "methods_and_checks": ["Plane-wave PAW calculations in VASP 6.6.1 (our patched build) of ordered supercells with the undoped lattice, on r²SCAN's structures (with rVV10 in a layered host), with no spin–orbit coupling. Our own script unfolds their bands onto the host's. It's over the k-points that were run, and counts the dopant's own bands. It's negative where they overlap, and isn't given where the carriers are clearly free or a band is partly filled."], "members": [{"member": "P", "note": "In HSE06, r²SCAN, TASK and LAK a band edge isn't well defined.", "HSE06": 4.737, "r²SCAN": 4.131, "TASK": 5.081, "LAK": 4.629}, {"member": "S", "note": "It lowers its site's symmetry to the point group m. In HSE06, r²SCAN, TASK and LAK it has a moment. In r²SCAN a band edge isn't well defined. In HSE06, TASK and LAK other states lie between the host's edges, so the cell's own gap is narrower.", "HSE06": 1.27, "r²SCAN": 0.851, "TASK": 1.439, "LAK": 1.246}, {"member": "As", "note": "In HSE06, r²SCAN, TASK and LAK a band edge isn't well defined.", "HSE06": 4.362, "r²SCAN": 3.782, "TASK": 4.711, "LAK": 4.241}, {"member": "Se", "note": "It lowers its site's symmetry to the point group m. In HSE06, r²SCAN, TASK and LAK it has a moment. In r²SCAN a band edge isn't well defined. In HSE06, TASK and LAK other states lie between the host's edges, so the cell's own gap is narrower.", "HSE06": 1.335, "r²SCAN": 0.912, "TASK": 1.5, "LAK": 1.3}, {"member": "Sb", "note": "In HSE06, r²SCAN, TASK and LAK other states lie between the host's edges, so the cell's own gap is narrower.", "HSE06": 3.414, "r²SCAN": 2.877, "TASK": 3.718, "LAK": 3.239}, {"member": "Te", "note": "It lowers its site's symmetry to the point group m. In HSE06, r²SCAN, TASK and LAK it has a moment. In HSE06, r²SCAN, TASK and LAK a band edge isn't well defined.", "HSE06": 1.427, "r²SCAN": 1.004, "TASK": 1.589, "LAK": 1.368}, {"member": "Bi", "note": "In HSE06, r²SCAN, TASK and LAK other states lie between the host's edges, so the cell's own gap is narrower.", "HSE06": 3.125, "r²SCAN": 2.598, "TASK": 3.43, "LAK": 2.902}], "agreement": {"margin": 0.01, "all methods": {"on_each_member's_sign": {"agree": 7, "disagree": 0}, "on_each_pair's_order": {"agree": 21, "disagree": 0}}, "r²SCAN against HSE06": {"on_each_member's_sign": {"agree": 7, "disagree": 0}, "on_each_pair's_order": {"agree": 21, "disagree": 0}, "mean_difference": -0.502, "mean_absolute_difference_as_percent_of_the_mean_size": 17.9, "mean_absolute_difference_in_changes_between_members_as_percent_of_their_mean_size": 5.4}, "TASK against HSE06": {"on_each_member's_sign": {"agree": 7, "disagree": 0}, "on_each_pair's_order": {"agree": 21, "disagree": 0}, "mean_difference": 0.257, "mean_absolute_difference_as_percent_of_the_mean_size": 9.1, "mean_absolute_difference_in_changes_between_members_as_percent_of_their_mean_size": 5.7}, "LAK against HSE06": {"on_each_member's_sign": {"agree": 7, "disagree": 0}, "on_each_pair's_order": {"agree": 21, "disagree": 0}, "mean_difference": -0.106, "mean_absolute_difference_as_percent_of_the_mean_size": 3.8, "mean_absolute_difference_in_changes_between_members_as_percent_of_their_mean_size": 5.1}}}, {"quantity": "the scattering potential for electrons, in eV Å³", "methods_and_checks": ["Plane-wave PAW calculations in VASP 6.6.1 (our patched build) of ordered supercells with the undoped lattice, on r²SCAN's structures (with rVV10 in a layered host), with no spin–orbit coupling. Our own script unfolds their bands onto the host's. The array folds host states near the conduction edge onto each other, and the dopant's self-consistent potential mixes them. The scattering potential is the root-mean-square matrix element between those that first become nearly level, about 0.80 eV from the edge and 0.63 Å⁻¹ apart, times the cell's volume. Where a second band is nearly level at the same wavevector, the mean includes the element with it too, which may be zero by symmetry. In the Born approximation the rate of scattering between them goes as its square. It isn't a mobility, and says nothing of scattering between other states. It's left out where the dopant mixes them strongly with further levels. It hasn't been checked against measurements."], "members": [{"member": "P", "note": "In HSE06, r²SCAN, TASK and LAK a band edge isn't well defined.", "HSE06": 60.0, "r²SCAN": 61.0, "TASK": 78.0, "LAK": 70.0}, {"member": "S", "note": "It lowers its site's symmetry to the point group m. In HSE06, r²SCAN, TASK and LAK it has a moment. In r²SCAN a band edge isn't well defined. In HSE06, TASK and LAK other states lie between the host's edges, so the cell's own gap is narrower.", "HSE06": 34.0, "TASK": 38.0, "LAK": 34.0}, {"member": "As", "note": "In HSE06, r²SCAN, TASK and LAK a band edge isn't well defined.", "HSE06": 68.0, "r²SCAN": 70.0, "TASK": 86.0, "LAK": 82.0}, {"member": "Se", "note": "It lowers its site's symmetry to the point group m. In HSE06, r²SCAN, TASK and LAK it has a moment. In r²SCAN a band edge isn't well defined. In HSE06, TASK and LAK other states lie between the host's edges, so the cell's own gap is narrower.", "HSE06": 40.0, "TASK": 49.0, "LAK": 44.0}, {"member": "Te", "note": "It lowers its site's symmetry to the point group m. In HSE06, r²SCAN, TASK and LAK it has a moment. In HSE06, r²SCAN, TASK and LAK a band edge isn't well defined.", "HSE06": 68.0, "r²SCAN": 69.0, "TASK": 88.0}], "agreement": {"margin": 10.0, "all methods": {"on_each_member's_sign": {"agree": 5, "disagree": 0}, "on_each_pair's_order": {"agree": 6, "disagree": 0, "too_close_to_tell": 4}}, "TASK against HSE06": {"on_each_member's_sign": {"agree": 5, "disagree": 0}, "on_each_pair's_order": {"agree": 6, "disagree": 0, "too_close_to_tell": 4}, "mean_difference": 13.8, "mean_absolute_difference_as_percent_of_the_mean_size": 25.6, "mean_absolute_difference_in_changes_between_members_as_percent_of_their_mean_size": 42.7}, "LAK against HSE06": {"on_each_member's_sign": {"agree": 4, "disagree": 0}, "on_each_pair's_order": {"agree": 4, "disagree": 0, "too_close_to_tell": 2}, "mean_difference": 7.0, "mean_absolute_difference_as_percent_of_the_mean_size": 13.9, "mean_absolute_difference_in_changes_between_members_as_percent_of_their_mean_size": 39.3}, "r²SCAN against HSE06": {"on_each_member's_sign": {"agree": 3, "disagree": 0}, "on_each_pair's_order": {"agree": 0, "disagree": 0, "too_close_to_tell": 3}, "mean_difference": 1.33, "mean_absolute_difference_as_percent_of_the_mean_size": 2.0, "mean_absolute_difference_in_changes_between_members_as_percent_of_their_mean_size": null}}}]}